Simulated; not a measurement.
{"formula": "YCu4P2", "space_group": "P4_2/mnm", "property": "orbital make-up of the electronic states", "method": {"name": "r²SCAN, with Löwdin's projections of the states", "program": "our DFT code", "known_error": "In our tests on 61 crystals, our DFT code and VASP agreed within 0.05 eV on a centre and 1 point on a share nine times in ten, but another choice of orbitals often changes a share by 10 to 60% of itself, and typically moves a centre by 0.1 eV, or by 0.3 for an early metal's d and 0.7 for a metal's p."}, "notes": ["Our DFT code projects the states on free atoms' orbitals, made orthogonal by Löwdin's method, and our own script averages over energy, so counts and shares are approximate.", "A shell's centre is the mean energy of the middle 80% of its filled states, over all its element's atoms, and its marks are the means around their 10% and 90% points. Its count includes its share of the bonds, so a formally empty shell has one too.", "Energies are from the Fermi level, and states are counted down to −12 eV, or −17 for Y 4d and P 3p. A shell may have gaps between its marks, so its centre is a mean and needn't be a level. Weight in a distant band can pull a mark far out, and the centre too.", "Densities of states are of both spins, and are converged to about 5%, except beside narrow peaks and in dips. Those at the Fermi level are averaged over about 0.1 eV, so beside a steep edge they take in its tail.", "The rest of the states lies in shells that aren't named, such as most elements' outer s, or in no orbital, as between the atoms. Most metals' empty p shells aren't projected on, so their neighbours' counts and shares take in part of that weight.", "The d shell of Y is wide enough to take in part of the neighbours' states, so its weight in the filled states and at the Fermi level can be too high."], "structure": {"cell": {"a": 7.209, "c": 3.779}, "sites": [["Y", "2a", 0, 0, 0], ["Cu", "8i", 0.164, 0.5839, 0], ["P", "4f", 0.2869, 0.2869, 0]], "relaxed_in": "r²SCAN", "starting_structure": "a calculated one from the Alexandria database"}, "values": {"filled_shells": {"Y 4d": {"electrons_per_atom": 2.4, "centre_eV": -3.63, "lower_mark_eV": null, "upper_mark_eV": -0.5}, "Cu 3d": {"electrons_per_atom": 9.7, "centre_eV": -3.7, "lower_mark_eV": -5.2, "upper_mark_eV": -2.4}, "P 3p": {"electrons_per_atom": 4.1, "centre_eV": -4.65, "lower_mark_eV": -7.2, "upper_mark_eV": -1.4}}, "states_at_the_fermi_level_per_eV_per_atom": 0.23, "mean_states_per_eV_per_atom_in_ranges_from_the_fermi_level": {"−1.5 to 0 eV": 0.3, "−0.3 to 0 eV": 0.25, "0 to 0.3 eV": 0.22, "0 to 1.5 eV": 0.24}, "shares_at_the_fermi_level_percent": {"Y 4d": 36, "P 3p": 19, "Cu 3d": 18, "the rest": 27}, "states_at_the_fermi_level_per_eV_per_atom_of_its_element": {"Y 4d": 0.58, "Cu 3d": 0.075, "P 3p": 0.15}}, "ground_state": {"method": "r²SCAN", "program": "our DFT code", "energy_above_hull_meV_per_atom": 0, "magnetic_order": "none"}, "notes_on_the_results": {"notes": ["Part of Y 4d lies far down, among the s bands, which pull its lower mark down to −9.9 eV, so that isn't given as a value.", "Within 1.5 eV of the Fermi level the density of states, per eV and atom and averaged over about 0.1 eV, is highest (0.63) at the lower end of that range. Within 1.5 eV of the Fermi level it is lowest (0.15) at +0.90 eV."]}, "run_times": {"this_property": ["Our DFT code, r²SCAN single point with density of states (14 atoms, 225 k-points, 1,377-point k-mesh for the density of states): 19 s on 16 vCPUs (AMD EPYC)."]}}